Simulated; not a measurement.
{"material": "amorphous SiO₂/largely crystalline HfO₂ with an oxide layer of Zr", "family": "dipole layers between amorphous silica and largely crystalline hafnia", "design": {"dopant": "Zr", "codopant": null, "share": 50}, "added_cations_1e14_per_cm2": {"Zr": 7.26}, "method": "Learned potentials made this structure. NEP89 quenched the two films, and PET-MAD relaxed them, and then, with every mass set to 25 u, melted the middle of the stack at 5000 K, held it at 3200 K for 4.5 ps, cooled it to 1400 K in 9 ps and then to 100 K, and relaxed it. r²SCAN at 500 eV (PAW, Γ point, dipole correction) then relaxed it for up to 12 steps, towards 0.12 eV/Å. Atoms tagged 0 stayed where the potentials put them, and those tagged 2 moved as one body. The undoped stacks' and crystalline oxides' values were calculated beforehand in the DFT code, with the same PAW files. A threshold shift is the vacuum step of a blank, which is the same stack with a layer of HfO₂, less this stack's.", "check_against_measurements": "This method missed its check: for six elements, differences between mean shifts were 0.32 V off, where 0.25 was allowed and predicting no change gives 0.44. That supports a large change's direction, and not its size. The other quantities are unchecked. No measured shift was compared for Zr.", "limits": "There is no silicon channel, gate metal or fixed charge, and the layer was put at the interface by hand. The potentials have no explicit long-range electrostatics. PET-MAD's energies favour large dipoles more than r²SCAN's do, so it probably exaggerates differences between layers. The slab's free faces can set its gap. The melt's height is fixed by an assumed volume for each oxide, which the added thickness mostly repeats.", "note": "This is one small glass. Its step scatters from glass to glass by 0.6 to 1.2 V, depending on the layer, so only the mean of many is a prediction. A state's shares are as the DFT code divides it among the atoms, and another division would give other shares.", "zero_of_the_shifts": "The blank only adds HfO₂ to HfO₂, which should shift nothing, yet its vacuum step lies 0.26 ± 0.05 V from that of the stack with no layer, for an unknown cause. So the zero of these shifts is unsure by about that much, and those from the blank were mostly more negative than the measured ones. This layer's mean shift is negative from the blank and positive from the stack with no layer, so the calculation doesn't show which way it moves a threshold.", "threshold_shift_of_all_cells_V": {"mean": -0.075, "standard_error": 0.065, "cells": 125, "mean_from_the_stack_with_no_layer": 0.199}, "r2SCAN": {"vacuum_step_hafnia_less_silica_eV": -1.336, "slab_gap_eV": 4.272, "highest_filled_state_shares": {"O": 0.95, "Si": 0.0, "Hf": 0.02, "Zr": 0.02}, "lowest_empty_state_shares": {"O": 0.34, "Si": 0.0, "Hf": 0.13, "Zr": 0.52}, "threshold_shift_V": 0.107, "largest_force_left_eV_per_angstrom": 0.468, "dopants": {"Zr": {"effective_coordination_number": 5.09, "oxygen_bond_angstrom": 2.077, "share_of_its_oxygens_on_Si": 0.13, "share_of_its_oxygens_on_Hf": 0.74}}, "Si_O_Si_bridges": 46, "oxygens_on_one_Si": 4, "O_O_bonds": 0}, "structure_from_the_learned_potentials": {"cell_angstrom": [10.5, 10.5, 29.0], "elements": "O Si O O Si Si O O O O O Si O Si O Si O O Si O O O O Si Si O Si O Si O Si O O O Si Si O O Si O O O Si O Si O Si Si Si O O O Si Si O O O Si O O O O O O O Si O O O O O O O O O Hf Hf O O O O O O O O Hf O O O O O O O Hf O O O O O O Hf Hf O O O O Hf O Hf Hf O O O Hf Hf O O O O Hf O O O Hf O Hf O O O Hf Hf Hf O Hf O Hf O Hf Hf Hf Hf O O Hf Zr Zr O Zr Zr O O Zr O O O O O O Zr Zr O O Zr O O O O O", "tags": "100000110010011000101101101111001010101110010001001100001110001000001010212211122222122112221212211112211111122111121221112122222222221111221111111111111111111111111111", "positions_angstrom": [[8.431, 9.364, 9.523], [5.124, 1.172, 6.122], [5.323, 3.706, 8.46], [8.865, 1.651, 5.825], [7.66, 2.62, 6.344], [10.136, 1.412, 6.795], [7.656, 1.379, 12.439], [3.853, 0.508, 10.244], [8.237, 4.099, 6.092], [4.528, 6.225, 8.466], [10.028, 8.399, 12.567], [8.641, 9.618, 7.952], [7.549, 8.554, 5.1], [4.712, 1.475, 11.194], [3.919, 2.773, 11.705], [0.167, 6.698, 8.486], [8.772, 8.165, 7.25], [3.753, 8.69, 8.927], [2.926, 10.039, 9.341], [9.89, 0.076, 7.674], [10.21, 4.162, 10.005], [5.22, 0.711, 12.552], [0.75, 8.021, 7.69], [9.749, 7.215, 11.509], [1.083, 0.594, 11.264], [2.434, 0.303, 7.986], [7.398, 8.483, 10.428], [8.151, 7.269, 11.165], [3.073, 4.157, 11.482], [3.296, 4.494, 9.902], [5.025, 7.752, 8.511], [9.002, 6.321, 5.282], [5.98, 1.882, 10.224], [10.246, 2.674, 7.824], [9.0, 1.78, 11.708], [6.013, 2.256, 8.657], [10.04, 0.501, 11.939], [3.163, 4.462, 7.063], [10.216, 2.641, 9.439], [1.506, 3.838, 11.802], [6.747, 9.518, 11.452], [3.552, 1.296, 5.742], [1.809, 5.321, 6.761], [1.929, 0.902, 12.602], [9.44, 5.14, 6.31], [1.423, 5.681, 8.314], [2.34, 0.419, 6.376], [10.488, 4.297, 11.612], [8.935, 7.883, 5.642], [7.305, 10.165, 7.228], [1.642, 9.839, 10.367], [9.552, 3.17, 12.342], [4.047, 4.688, 8.455], [1.264, 8.144, 6.141], [5.156, 1.198, 7.76], [0.493, 4.634, 6.04], [6.216, 7.866, 9.559], [6.71, 0.074, 12.66], [8.889, 1.946, 10.099], [9.471, 5.82, 7.788], [0.996, 1.225, 5.97], [10.416, 8.448, 5.237], [10.15, 5.768, 12.177], [2.024, 6.709, 5.894], [6.22, 2.295, 5.632], [6.49, 9.203, 6.179], [7.465, 2.416, 7.948], [5.609, 8.139, 7.035], [10.442, 7.172, 10.014], [2.268, 9.375, 5.854], [0.933, 1.789, 10.132], [5.518, 10.246, 5.445], [4.5, 4.987, 23.85], [1.443, 1.522, 16.336], [6.984, 10.236, 22.082], [8.459, 3.236, 23.469], [9.534, 6.659, 19.732], [2.944, 6.994, 18.109], [8.338, 6.835, 17.846], [1.734, 3.233, 22.083], [4.502, 8.485, 23.846], [6.982, 3.237, 22.086], [9.707, 3.245, 21.882], [4.502, 1.486, 23.847], [3.241, 4.671, 16.631], [5.87, 4.987, 22.376], [4.46, 10.238, 21.889], [8.412, 4.874, 19.554], [7.365, 9.842, 13.942], [1.735, 6.733, 22.085], [2.06, 1.481, 23.897], [9.754, 1.488, 23.835], [3.579, 0.283, 15.083], [0.621, 4.983, 22.368], [8.414, 1.507, 20.038], [7.314, 8.487, 23.898], [2.059, 4.981, 23.898], [8.556, 2.746, 17.845], [5.655, 8.362, 20.171], [5.665, 10.24, 18.492], [1.792, 1.46, 18.397], [0.624, 8.482, 22.366], [4.456, 6.738, 21.891], [5.741, 6.703, 18.096], [8.386, 8.399, 19.937], [9.244, 4.647, 16.356], [4.731, 10.307, 16.566], [0.714, 3.32, 18.091], [6.908, 8.47, 18.526], [0.625, 1.482, 22.365], [7.315, 1.485, 23.896], [3.76, 3.151, 14.667], [7.782, 6.741, 15.242], [9.504, 10.231, 19.736], [7.0, 1.434, 18.576], [2.06, 8.484, 23.897], [3.064, 1.423, 20.05], [6.984, 6.736, 22.087], [1.737, 10.234, 22.08], [9.609, 6.736, 16.13], [3.62, 2.463, 17.936], [4.213, 6.519, 14.9], [9.753, 4.988, 23.842], [9.729, 3.22, 19.705], [9.755, 8.484, 23.837], [8.46, 6.734, 23.47], [4.455, 3.241, 21.892], [9.707, 6.737, 21.881], [7.313, 4.986, 23.9], [3.205, 3.232, 23.476], [8.461, 10.234, 23.467], [5.872, 1.485, 22.375], [9.71, 10.237, 21.881], [3.207, 10.232, 23.473], [0.378, 8.433, 20.223], [4.42, 3.264, 19.768], [0.436, 1.557, 20.126], [4.364, 6.633, 19.676], [3.206, 6.732, 23.476], [5.873, 8.486, 22.375], [4.2, 10.276, 19.883], [5.471, 5.012, 20.315], [0.353, 5.022, 20.186], [1.806, 5.287, 17.871], [4.781, 3.228, 16.445], [2.722, 5.167, 14.662], [3.111, 10.133, 17.966], [10.279, 2.722, 15.953], [1.712, 8.54, 18.659], [0.346, 6.877, 18.112], [9.731, 1.133, 14.851], [2.36, 1.695, 14.419], [5.882, 1.438, 16.537], [1.092, 3.455, 14.668], [6.167, 4.694, 16.186], [1.127, 5.969, 15.808], [3.114, 4.838, 19.424], [9.922, 8.603, 15.49], [5.89, 6.765, 15.861], [7.634, 4.657, 17.663], [0.531, 10.248, 18.36], [8.13, 10.206, 18.19], [9.386, 9.767, 14.044], [6.032, 3.344, 18.376], [5.937, 8.734, 16.46], [3.1, 8.544, 20.093], [3.359, 5.199, 12.673], [5.659, 1.516, 20.228]]}, "structure_after_r2SCAN": {"cell_angstrom": [10.5, 10.5, 29.0], "elements": "O Si O O Si Si O O O O O Si O Si O Si O O Si O O O O Si Si O Si O Si O Si O O O Si Si O O Si O O O Si O Si O Si Si Si O O O Si Si O O O Si O O O O O O O Si O O O O O O O O O Hf Hf O O O O O O O O Hf O O O O O O O Hf O O O O O O Hf Hf O O O O Hf O Hf Hf O O O Hf Hf O O O O Hf O O O Hf O Hf O O O Hf Hf Hf O Hf O Hf O Hf Hf Hf Hf O O Hf Zr Zr O Zr Zr O O Zr O O O O O O Zr Zr O O Zr O O O O O", "tags": "100000110010011000101101101111001010101110010001001100001110001000001010212211122222122112221212211112211111122111121221112122222222221111221111111111111111111111111111", "positions_angstrom": [[8.437, 9.35, 9.522], [5.124, 1.172, 6.122], [5.323, 3.706, 8.46], [8.865, 1.651, 5.825], [7.66, 2.62, 6.344], [10.136, 1.412, 6.795], [7.788, 1.315, 12.489], [3.939, 0.446, 10.156], [8.237, 4.099, 6.092], [4.528, 6.225, 8.466], [10.074, 8.382, 12.481], [8.641, 9.618, 7.952], [7.549, 8.554, 5.1], [4.765, 1.418, 11.093], [3.866, 2.625, 11.648], [0.167, 6.698, 8.486], [8.772, 8.165, 7.25], [3.753, 8.69, 8.927], [2.931, 10.015, 9.309], [9.89, 0.076, 7.674], [10.288, 4.116, 10.018], [5.282, 0.691, 12.465], [0.75, 8.021, 7.69], [9.752, 7.168, 11.479], [1.224, 0.551, 11.284], [2.434, 0.303, 7.986], [7.419, 8.461, 10.431], [8.156, 7.222, 11.141], [3.151, 4.082, 11.381], [3.229, 4.36, 9.801], [5.025, 7.752, 8.511], [9.002, 6.321, 5.282], [6.052, 1.88, 10.217], [10.246, 2.674, 7.824], [9.142, 1.725, 11.76], [6.013, 2.256, 8.657], [10.21, 0.483, 11.985], [3.163, 4.462, 7.063], [10.3, 2.596, 9.454], [1.616, 3.996, 11.843], [6.858, 9.478, 11.526], [3.552, 1.296, 5.742], [1.809, 5.321, 6.761], [2.212, 0.683, 12.544], [9.44, 5.14, 6.31], [1.423, 5.681, 8.314], [2.34, 0.419, 6.376], [10.569, 4.283, 11.618], [8.935, 7.883, 5.642], [7.305, 10.165, 7.228], [1.672, 9.798, 10.329], [9.707, 3.117, 12.381], [4.047, 4.688, 8.455], [1.264, 8.144, 6.141], [5.156, 1.198, 7.76], [0.493, 4.634, 6.04], [6.192, 7.902, 9.583], [6.791, 0.052, 12.7], [8.995, 1.885, 10.148], [9.471, 5.82, 7.788], [0.996, 1.225, 5.97], [10.416, 8.448, 5.237], [10.15, 5.737, 12.142], [2.024, 6.709, 5.894], [6.22, 2.295, 5.632], [6.49, 9.203, 6.179], [7.465, 2.416, 7.948], [5.609, 8.139, 7.035], [10.452, 7.166, 10.002], [2.268, 9.375, 5.854], [1.05, 1.788, 10.174], [5.518, 10.246, 5.445], [5.838, 4.509, 23.377], [2.421, 1.059, 15.897], [8.322, 9.758, 21.609], [9.797, 2.758, 22.996], [10.822, 6.257, 19.279], [4.227, 6.458, 17.767], [9.576, 6.453, 17.448], [3.072, 2.755, 21.61], [5.84, 8.007, 23.374], [8.319, 2.759, 21.614], [11.044, 2.767, 21.409], [5.84, 1.008, 23.374], [4.244, 4.242, 16.319], [7.207, 4.509, 21.904], [5.797, 9.76, 21.417], [9.718, 4.461, 19.164], [7.36, 9.83, 14.043], [3.072, 6.255, 21.613], [3.398, 1.003, 23.424], [11.092, 1.01, 23.362], [4.674, 0.028, 14.876], [1.958, 4.506, 21.896], [9.691, 1.057, 19.582], [8.652, 8.009, 23.425], [3.397, 4.503, 23.426], [9.748, 2.379, 17.45], [6.962, 7.895, 19.679], [6.92, 9.814, 17.958], [3.034, 0.942, 17.91], [1.962, 8.004, 21.893], [5.793, 6.26, 21.418], [7.069, 6.117, 17.66], [9.684, 7.977, 19.498], [10.365, 4.335, 16.029], [6.131, 9.915, 15.967], [1.888, 2.852, 17.674], [8.196, 8.039, 18.052], [1.962, 1.004, 21.893], [8.652, 1.007, 23.424], [4.843, 2.857, 14.28], [8.905, 6.335, 14.744], [10.789, 9.777, 19.276], [8.245, 1.012, 18.106], [3.398, 8.006, 23.424], [4.342, 0.945, 19.603], [8.321, 6.258, 21.614], [3.074, 9.756, 21.608], [10.696, 6.393, 15.652], [4.793, 2.048, 17.508], [5.324, 6.116, 14.515], [11.09, 4.51, 23.37], [10.951, 2.743, 19.256], [11.092, 8.007, 23.365], [9.798, 6.256, 22.997], [5.792, 2.764, 21.419], [11.045, 6.259, 21.408], [8.65, 4.508, 23.427], [4.543, 2.754, 23.003], [9.798, 9.757, 22.994], [7.209, 1.008, 21.902], [11.048, 9.759, 21.408], [4.544, 9.754, 23.0], [1.693, 7.955, 19.77], [5.681, 2.76, 19.329], [1.719, 1.084, 19.643], [5.691, 6.157, 19.252], [4.544, 6.254, 23.003], [7.21, 8.009, 21.902], [5.48, 9.818, 19.39], [6.799, 4.535, 19.859], [1.704, 4.576, 19.676], [3.006, 4.766, 17.787], [5.88, 2.853, 15.984], [3.685, 4.913, 14.39], [4.366, 9.674, 17.53], [11.292, 2.384, 15.685], [3.043, 8.066, 18.207], [1.631, 6.401, 17.678], [10.265, 0.87, 14.805], [3.408, 1.385, 14.067], [7.108, 1.126, 16.139], [2.165, 3.101, 14.417], [7.332, 4.251, 15.761], [2.102, 5.868, 15.124], [4.391, 4.364, 19.166], [10.629, 8.403, 15.279], [7.036, 6.276, 15.41], [8.74, 4.334, 17.349], [1.787, 9.737, 17.908], [9.382, 9.781, 17.746], [9.718, 9.587, 14.109], [7.234, 2.917, 17.963], [7.236, 8.197, 16.105], [4.408, 8.092, 19.662], [3.822, 5.106, 12.37], [6.954, 1.033, 19.759]]}, "run_times": ["melt and quench of 2 cells with the learned potential PET-MAD, 64 runs (168 atoms): 2,068 to 5,684 s each on 4 vCPUs (AMD EPYC, Intel Xeon).", "r²SCAN relaxation, 127 runs (168 atoms): 86 to 1,013 s each on 16 vCPUs (AMD EPYC, Intel Xeon).", "HSE06 single point, 4 runs (168 atoms): 453 to 601 s each on 16 vCPUs (AMD EPYC)."]}